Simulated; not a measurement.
{"formula": "LaRhSn2", "space_group": "Cmcm", "property": "surface energy and work function", "of": {"face": "(0 0 1)", "terminations": ["LaSn2, with Sn at 1.56 Å beneath it as cut", "Sn, with LaRh2 at 0.86 Å beneath it as cut"]}, "method": {"name": "r²SCAN on a slab", "program": "dft", "known_error": "In our r²SCAN tests, work functions were 0.2 eV too low on average and up to 0.7 (37 faces of 16 crystals), and five elements' mean surface energies within 21% of measurement; compounds' are untested."}, "notes": ["The surface stress is rough: in our test on one face of a metal, it went from 0.8 to 1.9 N/m with the mesh and the thickness.", "The cut breaks 17.4 La–Sn (3.27 to 3.71 Å), 7.5 La–Rh (3.48 to 3.55 Å), 7.5 Sn–Sn (3.12 to 3.35 Å) and 5.0 Rh–Sn (2.64 to 2.70 Å) bonds per nm², for the two new faces together.", "The slab's two sides differ, so its energy and stress are their means, and any pair of numbers is in the order of the terminations.", "The slab is bare and stoichiometric. A learned potential (PET-OMat) chose its cut and starting positions, from which r²SCAN relaxed it, with its middle held. A reconstruction may have been missed, and no other thickness was tried.", "The values leave out spin–orbit coupling."], "structure": {"cell": {"a": 4.666, "b": 17.208, "c": 9.7}, "sites": [["La", "4a", 0, 0, 0], ["La", "4c", 0, 0.2046, 0.25], ["Rh", "8f", 0, 0.353, 0.5035], ["Sn", "4c", 0, 0.4086, 0.25], ["Sn", "4c", 0, 0.5736, 0.25], ["Sn", "8f", 0, 0.1977, 0.589]], "relaxed_in": "r²SCAN", "starting_structure": "a calculated one from the Materials Project", "slab": {"atoms": 32, "thickness_A": 19.4, "surface_cell": {"a": 4.67, "b": 8.91, "gamma": 74.8}}}, "values": {"mean_surface_energy_J_per_m2": 1.17, "work_function_eV": [3.8, 4.01], "mean_tensile_surface_stress_averaged_over_directions_N_per_m": 1.2, "outer_atoms_move_out_from_slab_middle_A": [{"La": 0.0, "Sn": {"least": -0.2, "greatest": 0.11}}, {"Sn": 0.05}]}, "ground_state": {"method": "r²SCAN", "program": "dft", "energy_above_hull_meV_per_atom": 0, "magnetic_order": "none"}, "notes_on_the_results": {"notes": ["Another cut of this face gives 1.23 J/m²."]}, "run_times": {"this_property": ["The learned potential PET-OMat, first guess at the structure, which DFT may not use (16 atoms): 7 s on 4 vCPUs (AMD EPYC).", "The learned potential PET-OMat, screening and relaxations of candidate slabs, 3 runs (at most 112 atoms): from 49 s (1 face) to 5.9 min (14 faces) on 16 vCPUs (AMD EPYC), summing to 8.2 min.", "r²SCAN relaxation in a fixed cell, 4 runs (cell with vacuum): from 2.3 min (80 atoms, 12 k-points, 8 steps) to 7.8 min (64 atoms, 24 k-points, 6 steps) on 16 vCPUs, summing to 18 min.", "r²SCAN single point, 8 runs: from 34 s (16 atoms, 588 k-points) to 4.8 min (64 atoms, 48 k-points, cell with vacuum) on 16 vCPUs, summing to 21 min.", "Together these used 13 vCPU-hours.", "These runs were for 4 cuts of its faces together."]}}